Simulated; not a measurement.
{"formula": "MgZnSe2", "space_group": "Pmc2_1", "property": "point defect", "of": {"defect": "Al on Mg's site"}, "method": {"name": "DD-RSH-CAM supercell at one k-point, with the atoms held where r²SCAN+rVV10 left them after a search in PBEsol, and corrected for its size", "program": "VASP 6.6.1, with our DFT code for the band gap and the permittivities, and pydefect 0.10.1 for the correction", "known_error": "Seventeen donors' levels were 0.19 eV from measured ones on average, but the six deeper than 0.1 eV were 0.4 off and the worst 1.7."}, "notes": ["Charges from +1 to −1 were calculated, in a supercell of 48 atoms whose images lie 9.8 Å apart. There, at one mean-value k-point, away from Γ, VASP relaxed ten defect structures with PBEsol, and then, with r²SCAN+rVV10, the best at each charge that the defect held. A relaxation stops, often at its first step in the second functional, once it is predicted to gain under 4 meV more in the first or 8 meV in the second, and that gain is counted. One that runs out of steps may have up to 50 meV left. The size correction (after Kumagai and Oba) uses a static permittivity of 7.6 to 8.1 by axis.", "Only the nearest neighbours are listed, so longer bonds may be left out.", "The remaining notes are on the crystal's structure and ground state.", "The gap in r²SCAN+rVV10 is typically 20 to 30% too narrow, by our tests."], "caution": "Some of these results are doubtful; see the notes after them.", "values": {"host_band_gap_eV": 3.8, "stable_charges": [1, 0, -1], "transition_levels": [{"charges": "+1/0", "above_valence_band_eV": 3.76, "below_conduction_band_eV": 0.04, "kind": "shallow donor"}, {"charges": "0/-1", "above_valence_band_eV": 3.79, "below_conduction_band_eV": 0.01}]}, "structure": {"cell": {"a": 4.081, "b": 7.11, "c": 6.685}, "sites": [["Mg", "2a", 0, 0.1706, 0], ["Zn", "2b", 0.5, 0.3363, 0.4994], ["Se", "2a", 0, 0.1738, 0.3841], ["Se", "2b", 0.5, 0.3436, 0.8662]], "relaxed_in": "r²SCAN+rVV10", "starting_structure": "a calculated one from the Alexandria database"}, "ground_state": {"method": "r²SCAN+rVV10", "program": "our DFT code", "energy_above_hull_meV_per_atom": 27, "magnetic_order": "none"}, "notes_on_the_results": {"notes": ["VASP then ran DD-RSH-CAM on three of the defect's structures and on the perfect cell, with the atoms held. Those are the states that were stable in r²SCAN or might become so, and the hybrid hasn't tested any other charge. The valence-band top is the perfect cell's highest level, moved by r²SCAN's step from its k-point to the true top, and the gap of 3.8 eV is DD-RSH-CAM's by our DFT code. DD-RSH-CAM's share of exact exchange falls from 100% at short range to 19% at long range, which is the inverse of the crystal's electronic permittivity, and is half way between at 0.4 Å.", "As the Fermi level rises through the gap, the defect's charge goes from +1 to 0, then −1. (+1/0) is shallow: no deeper state of its electron was found, and a hydrogen-like model with a calculated band mass of 0.18 free-electron masses binds it by roughly 0.04 eV. (0/−1) lies 3.79 eV above the valence-band top and 0.01 eV below the conduction-band bottom.", "Counting from the valence-band top, the study from r²SCAN+rVV10's energies, in HSE06's gap of 3.0 eV, has (+1/0) shallow, about 0.04 eV from the conduction-band bottom by a hydrogen-like model.", "At a charge of +1, it has 4 Se at 2.42 Å, where Mg had 4 Se at 2.56 Å. At a charge of −1, it has 3 Se at 2.50 to 2.59 Å, 1 Zn at 2.86 Å and 1 Mg at 2.89 Å, where Mg had 4 Se at 2.56 Å (of which 1 Se is now 3.90 Å away), and lies 1.6 Å off the site.", "A shallow level's depth isn't the hybrid's own, since the model takes its mass and permittivity from the study in r²SCAN. The level (0/−1) lies so near the conduction-band bottom that the charge −1 may not be stable.", "Another form of this crystal is 3 meV per atom lower, so this one may be unstable to a distortion that this supercell can't hold."]}, "run_times": {"this_property": ["Our DFT code, r²SCAN DFPT permittivity and Born charges with their ground state (8 atoms, 90 k-points, further k-points of its own for the field's response): 32 s on 16 vCPUs (AMD EPYC).", "Our DFT code, RPA@r²SCAN dielectric matrix at one q-point with its ground state (8 atoms, 2 k-points, 809 empty bands, 150 eV screening cutoff): 14 s on 16 vCPUs (Intel Xeon).", "Our DFT code, DD-RSH-CAM single point (8 atoms, 54 k-points): 24 s on 16 vCPUs (AMD EPYC).", "Our DFT code, r²SCAN single point, 2 runs (8 atoms): 7 s (54 k-points) and 10 s (192 k-points) on 4 vCPUs (AMD EPYC).", "Our DFT code, r²SCAN single point with band energies, 2 runs (8 atoms, 54 k-points): 8 s (bands at 4 k-points) and 16 s (bands at 78 k-points) on 4 vCPUs (AMD EPYC).", "Our DFT code, HSE06 single point (8 atoms, 54 k-points): 43 s on 16 vCPUs (Intel Xeon).", "Our DFT code, r²SCAN single point with band energies (8 atoms, 108 k-points, bands at 4 k-points): 7 s on 4 vCPUs (AMD EPYC).", "Our DFT code, r²SCAN DFPT Γ-point phonons, permittivity and Born charges with their ground state (8 atoms, 90 k-points, further k-points of its own for the field's response): 95 s on 16 vCPUs (Intel Xeon).", "pydefect, finite-size charge corrections, 14 runs: 2 to 3 s each on 4 vCPUs (AMD EPYC), summing to 31 s.", "Its runs, timed or not, include those on the perfect crystal, and the semilocal search for the defect's structures."]}}